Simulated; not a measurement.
{"formula": "MgSe2O5", "space_group": "Pbcn", "property": "point defect", "of": {"defect": "Al on Mg's site"}, "method": {"name": "r²SCAN supercell at one k-point, searched from several starting structures in PBEsol, corrected for its size, and set against HSE06's band edges", "program": "VASP 6.6.1, with our DFT code for the band edges and the permittivity, and pydefect 0.10.1 for the correction", "known_error": "Twenty donors' levels were 0.15 eV from measured ones on average, but the seven deeper than 0.1 eV were 0.4 off and the worst 1.4; formation energies were 0.5 eV off for Schottky and Frenkel pairs, nearly all in halides, and a like calculation of neutral oxygen vacancies was 0.8 eV off."}, "notes": ["Charges from +1 to −1 were calculated, in a supercell of 128 atoms whose images lie 12.4 Å apart. There, at one mean-value k-point, away from Γ, VASP relaxed twelve defect structures with PBEsol, and then, with r²SCAN, the best at each charge that the defect held. A relaxation stops, often at its first step in the second functional, once it is predicted to gain under 4 meV more in the first or 8 meV in the second, and that gain is counted. One that runs out of steps may have up to 50 meV left. The size correction (after Kumagai and Oba) uses a static permittivity of 6.8 to 11.4 by axis.", "The remaining notes are on the crystal's structure and ground state.", "The gap in r²SCAN is typically 20 to 30% too narrow, by our tests."], "caution": "Some of these results are doubtful; see the notes after them.", "structure": {"cell": {"a": 6.825, "b": 10.39, "c": 6.044}, "sites": [["Mg", "4c", 0, 0.0601, 0.25], ["Se", "8d", 0.1329, 0.3456, 0.0304], ["O", "4c", 0, 0.4315, 0.25], ["O", "8d", 0.1576, 0.0679, 0.5477], ["O", "8d", 0.1912, 0.2086, 0.1572]], "relaxed_in": "r²SCAN", "starting_structure": "a calculated one from the Materials Project"}, "values": {"host_band_gap_eV": 4.4, "stable_charges": [1, 0, -1], "transition_levels": [{"charges": "+1/0", "above_valence_band_eV": 2.6, "below_conduction_band_eV": 1.79, "kind": "electron localised at the defect"}, {"charges": "0/-1", "above_valence_band_eV": null, "below_conduction_band_eV": null}], "formation_energy_with_fermi_level_at_valence_band_top_eV": {"+1": -1.17, "0": 1.44, "-1": 4.82}, "formation_energy_with_fermi_level_in_mid_gap_eV": 1.03, "growth_for_these_energies": {"favours_the_defect": "most", "chemical_potentials_from_elements_at_0_K_eV": {"Al": -6.89, "Mg": -5.82}, "in_equilibrium_with": ["O₂ gas at 1000 K and 1 bar", "elemental Se", "solid Al₂(SeO₃)₃ (structure by analogy)"]}, "unpaired_electrons": {"+1": 0, "0": 1, "-1": 0}, "capture_of_a_carrier": {"charge_before": 0, "captures": "hole", "zero_phonon_line_eV": 2.61, "relaxation_energy_eV": 1.59, "mean_phonon_energy_meV": 49, "huang_rhys_factor": 32.4, "classical_barrier_to_nonradiative_capture_eV": 0.16, "emission_peak_if_radiative_eV": 1.01, "emission_width_at_300_K_eV": 0.77}}, "ground_state": {"method": "r²SCAN", "program": "our DFT code", "energy_above_hull_meV_per_atom": 0, "magnetic_order": "none"}, "notes_on_the_results": {"notes": ["Aligned by the mean electrostatic potential, HSE06's valence-band top lies 0.53 eV below r²SCAN's, and its conduction-band bottom 0.37 eV above r²SCAN's, whose gap is 3.50 eV with the supercell's settings. Unless it is said below, a deep level stays put while those edges move, so its depth changes by that edge's shift.", "At the level (+1/0) the electron is localised on a single Se (one with 3 O neighbours). Its energy is taken from the orbital that it fills, in the distorted cell with that orbital empty, since r²SCAN would spread it out, and moves with the conduction-band bottom from r²SCAN to HSE06. The level (0/−1) isn't settled, since if the localised electron comes out too deep, it comes out too near the conduction band. The crossing (+1/−1) doesn't depend on that, and lies 3.00 eV above the valence-band top.", "At a charge of +1, it has 6 O at 1.93 to 1.96 Å, where Mg had 6 O at 2.10 Å. At a charge of −1, it has 6 O at 1.80 to 1.99 Å, where Mg had 6 O at 2.10 Å, and one O atom has moved 1.3 Å off its site. At a charge of 0 the defect has the localised electron. 48% of its orbital is on one Se, with 37% in all on three O nearby. The Se's 3 bonds to O, of 1.67 to 1.89 Å, lengthen by between 0.03 and 0.64 Å. The Se moves 0.30 Å relative to those neighbours.", "At a charge of 0 the defect can capture a hole from the valence-band top, which frees 2.61 eV. The atoms then move, by 4.5 amu^½ Å in mass-weighted distance, and give 1.59 eV to phonons, so the emission peaks at 1.01 eV. Of that relaxation, 0.26 eV is the correction for the cell's size, mostly for the ions' polarisation beyond it. The motion and its forces are only those within the cell. By the forces that set off that motion, the phonons' mean energy is 49 meV, and so the Huang–Rhys factor is 32. That makes the band 0.66 eV wide at half its height in the cold, and 0.77 eV at 300 K. The two states' parabolas cross 0.16 eV up, which is the classical barrier to capture without light. Any error in HSE06's gap passes into these energies. Stiff modes rule the phonons' mean energy, so the Huang–Rhys factor is a lower bound. In our tests in GaN, this method's emission peaks were 0.15 to 0.9 eV too low.", "By this method an electron also traps itself in the perfect crystal, by 1.22 eV, so no more than the rest of its depth binds it to the defect.", "These numbers aren't settled, and are only for information. Counted from the valence-band top, the runs put the level (0/−1) at 3.38 eV.", "O₂ is taken as no richer than at 1000 K and 1 bar, and all else is at 0 K. With the Fermi level less than 1.17 eV above the valence-band top its energy is below zero, so it would form until it had pushed the Fermi level back.", "Only the nearest neighbours are listed, so longer bonds may be left out. HSE06 often makes so wide a gap too narrow, by a few tenths of an eV or, in the widest, by over 2 eV, so levels may lie further from one edge or both than is given, and one just inside the true gap may be missed. The edges' error also passes into the formation energies of charged states, and of those with a shallow or localised carrier."]}, "run_times": {"this_property": ["Our DFT code, r²SCAN single point (32 atoms, 24 k-points): 16 s on 4 vCPUs (AMD EPYC).", "Our DFT code, HSE06 single point with band energies (32 atoms, 18 k-points, bands at 1 k-point): 92 s on 16 vCPUs (AMD EPYC).", "Our DFT code, r²SCAN single point with band energies (32 atoms, 75 k-points, bands at 4 k-points): 11 s on 16 vCPUs (AMD EPYC).", "Our DFT code, r²SCAN DFPT Γ-point phonons, permittivity and Born charges with their ground state (32 atoms, 24 k-points, further k-points of its own for the field's response): 2.1 min on 16 vCPUs (AMD EPYC).", "pydefect, finite-size charge corrections, 19 runs: 2 to 3 s each on 4 vCPUs (AMD EPYC), summing to 49 s.", "Its runs, timed or not, include those on the perfect crystal, and any on an element, but not those behind its hull of competing phases."]}}